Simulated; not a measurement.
{"formula": "Ag12Zn2Ga5", "space_group": "C2/m", "property": "plasma frequency and Fermi velocity", "method": {"name": "r²SCAN", "program": "The DFT code and BoltzTraP2 26.3.1", "known_error": "In our tests on 28 metals, its plasma frequencies missed the measured ones by 13% in the median and were mostly too high, most of all in the magnets Fe and FeSn, at 1.7 and 2.6 times the measured."}, "notes": ["BoltzTraP2 interpolated the bands from 11866 irreducible k-points. The sums over the Fermi surface are at 300 K, without spin–orbit coupling. The plasma frequency is Drude's, unscreened. All electrons are taken to have one mean free path λ, which isn't calculated. Correlations that make electrons heavier are left out."], "values": {"plasma_frequency_eV": 5.92, "rms_fermi_velocity_1e5_m_per_s": 8.98, "resistivity_times_mean_free_path_1e-16_ohm_m2": 13.4, "lowest_plasma_frequency_eV": 5.69, "highest_plasma_frequency_eV": 6.23, "resistivity_times_mean_free_path_along_best_axis_1e-16_ohm_m2": 12.9, "resistivity_times_mean_free_path_along_worst_axis_1e-16_ohm_m2": 14.3}, "structure": {"cell": {"a": 14.187, "b": 9.095, "c": 5.169, "beta": 103.92}, "sites": [["Ag", "4i", 0.1111, 0, 0.9926], ["Ag", "4i", 0.4473, 0, 0.7144], ["Ag", "8j", 0.0993, 0.2515, 0.6332], ["Ag", "8j", 0.1963, 0.2682, 0.2111], ["Zn", "4g", 0, 0.2456, 0], ["Ga", "2c", 0, 0, 0.5], ["Ga", "4i", 0.211, 0, 0.5151], ["Ga", "4i", 0.3277, 0, 0.1263]], "relaxed_in": "r²SCAN", "starting_structure": "a calculated one from the Alexandria database"}, "ground_state": {"method": "r²SCAN", "program": "dft", "energy_above_hull_meV_per_atom": 71, "magnetic_order": "none"}, "notes_on_the_results": {"notes": ["The plasma frequency is 6.23 eV along b, 5.83 at 25° from [10−1] and 5.69 at 26° from [101], with a root mean square of 5.92. On their own k-mesh, these sums have 0.28 states per eV and atom at the Fermi level.", "The resistivity times λ is 12.9 × 10⁻¹⁶ Ω m² at 28° from [10−1], 13.0 along b and 14.3 at 23° from [101], with a harmonic mean of 13.4."]}, "run_times": {"this_property": ["r²SCAN single point with band energies, 37 runs (19 atoms, 144 k-points): from 33 s (bands at 70 k-points) to 4.4 min (bands at 596 k-points) on 16 vCPUs, summing to 78 min.", "BoltzTraP2, band interpolation and Boltzmann transport, 4 runs (19 atoms, 7 bands): from 10 s (70 irreducible k-points) to 32 s (1,433 irreducible k-points) on 4 vCPUs (Intel Xeon), summing to 69 s.", "BoltzTraP2, band interpolation and Boltzmann transport, 2 runs (19 atoms, 7 bands): 38 s (4,169 irreducible k-points) and 5.5 min (11,866 irreducible k-points) on 32 vCPUs (AMD EPYC).", "Together these used 24 vCPU-hours."]}}